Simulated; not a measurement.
{"formula": "Y5Pd2Pt", "space_group": "I4/mcm", "property": "plasma frequency and Fermi velocity", "method": {"name": "r²SCAN", "program": "The DFT code and BoltzTraP2 26.3.1", "known_error": "In our tests on 28 metals, its plasma frequencies missed the measured ones by 13% in the median and were mostly too high, most of all in the magnets Fe and FeSn, at 1.7 and 2.6 times the measured."}, "notes": ["BoltzTraP2 interpolated the bands from 148 irreducible k-points. The sums over the Fermi surface are at 300 K, without spin–orbit coupling. The plasma frequency is Drude's, unscreened. All electrons are taken to have one mean free path λ, which isn't calculated. Correlations that make electrons heavier are left out.", "These are the figures of the magnetic order that is given, and can change much with that order."], "caution": "The crystal's structure or ground state is in some doubt; see the notes after the results.", "structure": {"cell": {"a": 7.259, "c": 14.872}, "sites": [["Y", "4c", 0, 0, 0], ["Y", "16l", 0.1709, 0.6709, 0.1493], ["Pd", "8h", 0.3682, 0.8682, 0], ["Pt", "4a", 0, 0, 0.25]], "relaxed_in": "r²SCAN", "starting_structure": "a calculated one from the Alexandria database"}, "values": {"plasma_frequency_eV": 1.8, "rms_fermi_velocity_1e5_m_per_s": 1.75, "resistivity_times_mean_free_path_1e-16_ohm_m2": 29.5, "lowest_plasma_frequency_eV": 1.53, "highest_plasma_frequency_eV": 1.92, "resistivity_times_mean_free_path_along_best_axis_1e-16_ohm_m2": 26.3, "resistivity_times_mean_free_path_along_worst_axis_1e-16_ohm_m2": 38.8, "spin_polarisation_of_current_percent": -3}, "ground_state": {"method": "r²SCAN", "program": "dft", "energy_above_hull_meV_per_atom": 53, "magnetic_order": "ferromagnetic", "kind_of_order_is_decided_in_this_method": false}, "notes_on_the_results": {"notes": ["The plasma frequency is 1.92 eV in the ab plane and 1.53 along c, with a root mean square of 1.80.", "The resistivity times λ is 26.3 × 10⁻¹⁶ Ω m² in the ab plane and 38.8 along c, with a harmonic mean of 29.5.", "The mean plasma frequency is 1.26 eV for the majority spin and 1.29 eV for the minority spin, which add in squares. In these sums the two spins have 0.55 and 0.44 states per eV and atom, with root-mean-square velocities of 1.64 and 1.88 × 10⁵ m/s. With one relaxation time, the current's spin polarisation is 3%, in favour of the minority spin.", "The remaining notes are on the crystal's structure and ground state.", "The magnetic order is undecided, since the lowest states are too close to rank with confidence. DFT often gives a metal weak moments that the real one lacks, so this one's may not be real."]}, "run_times": {"this_property": ["r²SCAN single point with band energies, 5 runs (16 atoms, 245 k-points, spin-polarised): from 67 s (bands at 66 k-points) to 4.7 min (bands at 320 k-points) on 16 vCPUs, summing to 10 min.", "BoltzTraP2, band interpolation and Boltzmann transport, 3 runs (16 atoms, 21 bands): from 5 s (27 irreducible k-points) to 6 s (66 irreducible k-points) on 4 vCPUs (AMD EPYC), summing to 16 s.", "Together these used 2.8 vCPU-hours."]}}